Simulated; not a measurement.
{"property": "capture of carriers at a defect's level", "host": "rhombohedral LaAlO₃", "formula": "LaAlO3", "space_group": "R-3c", "defect": "Sn on a site of Al", "symbol": "Sn_Al", "level": "(0/-1)", "series": ["Capture at the levels of Sn_Al in rhombohedral LaAlO₃", "Capture at the (0/-1) level of Sn_Al in rhombohedral LaAlO₃, alone and with a neighbouring defect", "Capture at the (0/-1) level of defects on a site of Al in rhombohedral LaAlO₃", "Capture at the (0/-1) level of Sn on a cation's site, in several hosts"], "method": "Every value is calculated by DFT, and not measured, in our plane-wave PAW DFT code. Each is under its method's name: the screened hybrid HSE06; DD-r²SCAN, which is r²SCAN with a share of 1/ε∞ = 0.226 of unscreened exact exchange; the middle-range hybrid HISS; or plain r²SCAN, whose gap is too narrow. The cell has 160 sites, on r²SCAN's lattice, with one mean-value k-point and smooth cutoffs centred on 510 eV (HSE06 and HISS) and 540 eV (DD-r²SCAN and r²SCAN). Each charge's start came from a search of many sites, shapes and spins in r²SCAN and HSE06. HSE06 relaxed those starts. To find two states that a downhill path joins, one charge's structure is then given the other charge and relaxed. Each method relaxed both states at those spins, and followed each along the line through the minima, with closed shells kept unpolarised. Lower electronic states were searched for at both minima's structures, and not at the other points. The points take a looser SCF tolerance than the default, which moved a test's energy by under 0.2 meV. Where the carrier leaves its orbital on the defect, the difference of the two curves is extended as a straight line. Levels have Kumagai and Oba's correction (Phys. Rev. B 89, 195205), and count from that method's own band edges. The ions beyond the cell are added, as a second vibration that a point charge displaces, to the relaxation energies, Huang–Rhys factors, light, barriers and cross-sections. Cross-sections follow Alkauskas, Yan and Van de Walle (Phys. Rev. B 90, 075202), on each method's anharmonic curves. All take HSE06's electron–phonon coupling with the bands within 26 meV of the edge, uncorrected for the cell's charge, and a point charge's Sommerfeld factor at HSE06's harmonic mean mass. That analysis is by our own code. There is no spin–orbit coupling, dispersion term, vibrational entropy or narrowing of the gap by vibrations.", "lab_check": {"result": "This kind missed most of the marks that were set before it was compared with measurements. Only its levels passed. The figures are HSE06's, mostly for Si, Ge and GaN, and no gate oxide or silicon nitride was checked.", "levels": "Passed in HSE06 and DD-r²SCAN, and missed in the other two. 55 of 57 were found, and missed by 0.13 eV on average (10% of the gap), and by up to 0.67. DD-r²SCAN's missed by 0.13, HISS's by 0.18 and r²SCAN's by 0.28. Differences within a host missed by 0.14 eV, which is 90% of their mean size, though those over 0.2 eV had the right sign in 93% of pairs. The only three in oxides (Ga₂O₃ and ZnO) were all about 0.4 eV too shallow (34 to 71% of their depth). HSE06's gaps of GaN and AlN are 8% too narrow, and the other hybrids' 5 to 16% too wide. Oxides' gaps may be further off.", "relaxation_energies": "Missed. 20 were too large by 0.17 eV on average (53% of the measured mean), as an offset and not a factor, and the other hybrids' were larger still. In GaN about 0.07 eV of that comes from how the measured ones are defined. Changes within a host were good to 28%, and those over 0.1 eV had the right sign in 96% of pairs. Ten phonon energies were 37% too low, largely as they leave out the ions beyond the cell.", "light": "Missed. All 16 energies were too low, by 0.45 eV on average (17%; DD-r²SCAN's missed by 12% and HISS's by 11%) and by up to 1.3 in ZnO, though changes over 0.2 eV within a host all had the right sign. Ten widths in GaN were within 11% on average, but their order was unreliable.", "cross_sections": "Missed badly. 30 of 44 got a value. The 16 that release under three times their relaxation energy were off by a median factor of 10, and by up to 10⁵. The other 14 were off by a median factor of about 6,000, and by up to 10¹⁰ or more, nearly all too low, as were all 7 at attractive centres.", "barriers": "Missed. The cross-sections' own had a value for only 11, which missed by 0.02 eV on average, or as much as their size. Of the 16 classical barriers on the curves, 8 were under 0.1 eV, and the rest were 0.12 to 2.3 eV. So a high barrier or a small cross-section here doesn't show that the real capture is slow."}, "known_error": "A random sample, of 69 levels of 25 defects, was repeated in HSE06 in a cell about twice as large, at one k-point. In gaps over 2 eV the levels moved by 0.3% of the gap on average, the relaxation energies by 1.5% of their mean and the barriers by 5% of theirs. In narrower gaps those were 1.3%, 7% and 27%, the last mostly in a few cases. Cross-sections typically moved under twofold, but at worst by over 10⁵ (in Ge). By the later, fuller set of those repeats, about one in nine distances between the minima, and one in seven Huang–Rhys factors, moved by 10% or more. Searching 26 crossings in all coordinates changed their barriers by about 20% of their mean, and lowered 5 by over 0.1 eV. In a small cell, VASP's HSE06 repeated 172 sums of the two relaxation energies to 0.3% of their mean in the wider gaps, and to 0.5% in the narrower. In one more it ended in another electronic state, and was 55% higher. A barrier that rests on an extended curve is rough. Searching 47 defects again, with three times the random moves, found a state that was over 0.1 eV lower at 5 of their 154 stable charges (3%), all in oxides.", "definitions": "Q is the mass-weighted distance along the straight line from the higher charge's minimum (x = 0) to the lower's (x = 1). A charge's relaxation energy is its energy at the other's structure above its own minimum. Its phonon energy is from the cell's curvature along Q about that minimum, and its Huang–Rhys factor counts the phonons in its relaxation. A barrier on the curves is the least classical energy at which the two states meet, with the carrier at its band's edge. Tunnelling or a crossing off the line can make a real activation energy far lower, and a repulsive centre's field adds to it. Marcus's is (released − λ)²/4λ, for the mean relaxation energy λ, where the two are within twofold. A capture is inverted if it releases more than the final charge's relaxation energy. Light's energies are vertical ones, between the level and that band's edge. They're given where they lie in the gap and both charges keep the carrier on the defect, and don't show that it glows. A width is at half height, for a Gaussian. It takes one vibration along the line for all those in the cell, and so is narrower than they would give wherever soft and stiff ones both take part. A cross-section is for direct capture by many phonons alone, into one final structure, and is the coefficient over √(3kT/m), with the density-of-states mass. It leaves out capture through excited or hydrogen-like states, other vibrations, Auger capture and light, so a real one can be far larger. The carrier is taken to be in its band, though many oxides trap holes by themselves. A host's atom between the sites, with an empty site beside it, has sometimes just swung aside by about 1 Å, with its bonds whole. A small v is a vacancy.", "notes_with_values_in_HSE06_unless_they_name_another_method": ["Some of these results are doubtful; see the notes after them."], "band_gap_eV": {"HSE06": 5.47, "DD-r²SCAN": 6.24, "HISS": 6.16, "r²SCAN": 4.39}, "level_above_valence_band_eV": {"HSE06": 4.68, "DD-r²SCAN": 5.33, "HISS": 5.43}, "distance_between_the_minima_u½Å": {"HSE06": 3.27, "DD-r²SCAN": 3.1, "HISS": 3.13}, "longest_move_of_an_atom_Å": {"HSE06": 0.34, "DD-r²SCAN": 0.3, "HISS": 0.3}, "part_of_each_relaxation_energy_from_ions_beyond_the_cell_eV": 0.33, "states": [{"charge": 0, "net_spin_μB": 1, "structure_in_HSE06": "One Sn lies on a 6-fold site of Al, with 6 O at 2.04 to 2.08 Å.", "relaxation_energy_eV": {"HSE06": 1.47, "DD-r²SCAN": 1.52, "HISS": 1.59}, "phonon_energy_meV": {"HSE06": 28, "DD-r²SCAN": 29, "HISS": 31}, "Huang_Rhys_factor": {"HSE06": 46.0, "DD-r²SCAN": 46.0, "HISS": 44.0}}, {"charge": -1, "net_spin_μB": 0, "structure_in_HSE06": "One Sn lies 0.31 Å from a 6-fold site of Al, with 6 O at 2.12 to 2.20 Å.", "relaxation_is_a_rough_one_from_an_extended_curve_in": "HSE06, DD-r²SCAN and HISS", "relaxation_energy_eV": {"HSE06": 1.39, "DD-r²SCAN": 1.41, "HISS": 1.49}, "phonon_energy_meV": {"HSE06": 32, "DD-r²SCAN": 34, "HISS": 35}, "Huang_Rhys_factor": {"HSE06": 37.0, "DD-r²SCAN": 36.0, "HISS": 37.0}}], "electron_capture": {"reaction": "Sn_Al(0) + e⁻ → Sn_Al(-1)", "centre": "neutral", "energy_released_eV": {"HSE06": 0.78, "DD-r²SCAN": 0.91, "HISS": 0.73}, "barrier_rests_on_an_extended_curve_in": "HSE06 and DD-r²SCAN", "barrier_on_the_curves_eV": {"HSE06": 0.08, "DD-r²SCAN": 0.05}, "Marcus's_barrier_eV": {"HSE06": 0.07, "DD-r²SCAN": 0.05, "HISS": 0.11}, "absorbed_light_that_frees_the_carrier_eV": {"HSE06": 2.25, "DD-r²SCAN": 2.43, "HISS": 2.32}, "direct_multiphonon_cross_section_at_300_K_cm²": {"HSE06": 2e-15, "DD-r²SCAN": 4.7e-15, "HISS": 5.2e-16}, "its_range_among_the_hybrids_in_decades": 1.0, "in_HSE06": {"coupling_eV_per_u½Å": 0.047, "coupling_taken_at": "Sn_Al(-1)", "Sommerfeld_factor_at_300_K": 1.0, "coefficient_at_300_K_cm³_per_s": 3.1e-08, "cross_section_cm²": {"150 K": 1.2e-15, "450 K": 2.6e-15}, "its_activation_energy_near_300_K_eV": 0.02}}, "hole_capture": {"reaction": "Sn_Al(-1) + h⁺ → Sn_Al(0)", "centre": "attractive", "energy_released_eV": {"HSE06": 4.68, "DD-r²SCAN": 5.33, "HISS": 5.43}, "barrier_on_the_curves_eV": {"DD-r²SCAN": "over 2.5", "HISS": "over 2.5"}, "Marcus's_barrier_eV": {"HSE06": 1.85, "DD-r²SCAN": "over 2.5", "HISS": 2.47}, "emitted_light_eV": {"HSE06": 3.21, "DD-r²SCAN": 3.82, "HISS": 3.84}, "its_width_at_0_K_eV": {"HSE06": 0.57, "DD-r²SCAN": 0.59, "HISS": 0.61}, "doubts_on_the_cross_section": "In HSE06 the capture releases over three times its relaxation energy, where one vibration gives far too little, and other routes usually take over. The coupling along the line is very weak, as it is where symmetry forbids it, so other vibrations, or a band just past the edge, may carry the capture. An attractive centre often captures much faster through its hydrogen-like states.", "direct_multiphonon_cross_section_at_300_K_cm²": {"HSE06": "under 1e-24", "DD-r²SCAN": "under 1e-24", "HISS": "under 1e-24"}, "in_HSE06": {"coupling_eV_per_u½Å": 0.0022, "coupling_taken_at": "Sn_Al(-1)", "Sommerfeld_factor_at_300_K": 7.6}}, "agreement_between_methods": {"the_level_lies": {"in the gap's upper half": "HSE06, DD-r²SCAN and HISS"}, "the_lower_barrier_on_the_curves_is": {"the electron's": "HSE06, DD-r²SCAN and HISS"}, "the_electron's_capture_is": {"not inverted": "HSE06, DD-r²SCAN and HISS"}, "the_hole's_capture_is": {"inverted": "HSE06, DD-r²SCAN and HISS"}, "range_of_λ_among_the_hybrids_as_percent_of_its_mean": 7}, "atoms_in_HSE06": {"orbital_that_takes_the_carrier": "By Löwdin's projections at x = 0.5 and one k-point, which can make like atoms differ, it has 27% on Sn1 (mostly s), 15% on La2 (mostly d), 14% on La1 (mostly d), 11% on O4 (mostly p) and 11% on O3 (mostly p), and 4% on the half of the atoms that is furthest from the defect.", "bonds_and_near_distances_that_change_most_Å_from_0_to_-1": ["La1–O3 2.824 → 3.165", "La3–O3 2.693 → 2.437", "O4–La2 2.998 → 3.253", "La4–O4 2.556 → 2.385", "La5–O7 2.961 → 3.132", "La2–O3 3.201 → 3.365"], "columns": "atom | place at x = 0, in Å from the defect's middle | move to x = 1, in Å | moments at x = 0 and 1, in μB | Bader charges likewise", "nearest_atoms": ["Sn1 | 0.00 0.00 0.00 | 0.07 -0.04 -0.13 | 0.25 0.00 | 2.18 1.60", "O1 | 1.19 -1.04 1.30 | 0.00 0.00 0.07 | 0.03 0.00 | -1.49 -1.50", "O2 | -1.34 1.16 -1.02 | -0.07 0.07 0.06 | 0.04 0.00 | -1.49 -1.50", "O3 | 1.62 1.08 -0.73 | 0.00 0.33 0.06 | 0.12 0.00 | -1.49 -1.50", "O4 | -0.54 -1.79 -0.91 | -0.12 -0.21 0.10 | 0.12 0.00 | -1.49 -1.50", "O5 | -1.61 -0.56 1.19 | 0.01 -0.02 -0.01 | 0.00 0.00 | -1.50 -1.50", "O6 | 0.08 1.55 1.39 | -0.04 -0.02 0.02 | 0.00 0.00 | -1.50 -1.50", "La1 | 2.68 -1.52 -0.98 | -0.01 -0.03 0.01 | 0.13 0.00 | 2.10 2.08", "La2 | -0.08 0.05 -3.24 | 0.01 0.02 -0.01 | 0.15 0.00 | 2.09 2.07", "La3 | 0.01 3.23 -0.98 | 0.00 -0.01 0.01 | 0.01 0.00 | 2.19 2.19", "La4 | -0.10 -3.15 1.21 | -0.01 0.02 0.01 | 0.01 0.00 | 2.19 2.18", "La5 | 2.69 1.64 1.29 | -0.01 0.00 0.03 | 0.01 0.00 | 2.18 2.17", "O7 | 2.62 3.34 -1.14 | 0.14 0.12 -0.10 | 0.01 0.00 | -1.59 -1.57"]}, "curves_in_HSE06": {"columns": "x | Q in u½Å | the cell's energy in eV above its own minimum, of Sn_Al(0) | of Sn_Al(-1). Brackets mark a point that the curve leaves out, as one charge's electrons are changing their state there or before it, and a dash one that wasn't obtained.", "points": ["-2.36 | -7.72 | (2.661) | –", "-1.99 | -6.52 | (1.212) | –", "-1.11 | -3.62 | (-0.159) | (0.779)", "-0.36 | -1.18 | 0.094 | (1.104)", "0.00 | 0.00 | 0.000 | (0.955)", "0.25 | 0.82 | 0.066 | 0.641", "0.50 | 1.63 | 0.274 | 0.310", "0.75 | 2.45 | 0.632 | 0.081", "1.00 | 3.27 | 1.144 | 0.000", "1.33 | 4.35 | 2.059 | 0.151", "1.66 | 5.41 | 3.214 | 0.607", "1.99 | 6.51 | 4.647 | 1.403"]}, "host_crystal": {"primitive_cell_Å": ["-2.6844 1.5498 4.3704", "-2.6844 -1.5498 -4.3704", "0.0000 -3.0997 4.3704"], "supercell_matrix": [[-1, 1, -1], [-1, 1, 3], [3, 1, -1]], "nearest_image_Å": 13.1, "means_over_directions_in_r²SCAN": {"optical_permittivity": 4.42, "static_permittivity": 27.1, "mean_longitudinal_optical_phonon_meV": 78}, "masses_of_one_band_and_valley_in_HSE06": {"electron": {"density_of_states": 0.57, "harmonic_mean": 0.56}, "hole": {"density_of_states": 2.6, "harmonic_mean": 1.6}}}, "notes_on_the_results": {"notes_with_values_in_HSE06_unless_they_name_another_method": ["Sn_Al(0) is never the lowest charge (a negative U), by at least 0.59 eV: +1 and -1 are equal at 5.27 eV from the valence band's edge.", "In r²SCAN a carrier spread over the cell on relaxing, so there are no values."]}, "run_times": ["HSE06 relaxation and search for lower electronic states in our DFT code, 3 runs (160 atoms): 23 to 31 s each on one H100.", "HSE06 in our DFT code: both charges' relaxations, the points of both curves, and the searches for lower electronic states (160 atoms): 198 s on one H100.", "HSE06 relaxation of the perfect supercell, and band edges in the primitive cell, in our DFT code (160 atoms): 13 s on one H100.", "HSE06 electron–phonon couplings with the band edges in our DFT code (160 atoms): 150 s on one H100.", "DD-r²SCAN in our DFT code: both charges' relaxations, the points of both curves, and the searches for lower electronic states (160 atoms): 274 s on one H100.", "DD-r²SCAN relaxation of the perfect supercell, and band edges in the primitive cell, in our DFT code (160 atoms): 14 s on one H100.", "HISS in our DFT code: both charges' relaxations, the points of both curves, and the searches for lower electronic states (160 atoms): 257 s on one H100.", "HISS relaxation of the perfect supercell, and band edges in the primitive cell, in our DFT code (160 atoms): 25 s on one H100.", "r²SCAN in our DFT code: both charges' relaxations, the points of both curves, and the searches for lower electronic states (160 atoms): 1,265 s on 32 vCPUs (AMD EPYC 9755).", "r²SCAN relaxation of the perfect supercell, and band edges in the primitive cell, in our DFT code (160 atoms): 40 s on 32 vCPUs (Intel Xeon)."]}